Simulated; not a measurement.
{"formula": "BaGeTeO6", "space_group": "P-6c2", "property": "point defect", "of": {"defect": "Sb on Te's site"}, "method": {"name": "HSE06 supercell at one k-point, with the atoms held where r²SCAN left them after a search in PBEsol, and corrected for its size", "program": "VASP 6.6.1, with our DFT code for the band gap and the permittivities, and pydefect 0.10.1 for the correction", "known_error": "Only two deep acceptors' levels were checked, which were 0.06 and 0.13 eV deeper than measured; it binds localised holes less deeply than our study in r²SCAN, by up to 2 eV in the widest gaps."}, "notes": ["Charges from +1 to −1 were calculated, in a supercell of 72 atoms whose images lie 10.2 Å apart. There, at one mean-value k-point, away from Γ, VASP relaxed eleven defect structures with PBEsol, and then, with r²SCAN, the best at each charge that the defect held. A relaxation stops, often at its first step in the second functional, once it is predicted to gain under 4 meV more in the first or 8 meV in the second, and that gain is counted. One that runs out of steps may have up to 50 meV left. The size correction (after Kumagai and Oba) uses a static permittivity of 7.7 to 9.7 by axis.", "VASP then ran HSE06 on three of the defect's structures and on the perfect cell, with the atoms held. Those are the states that were stable in r²SCAN or might become so, and the hybrid hasn't tested any other charge. The valence-band top is the perfect cell's highest level, moved by r²SCAN's step from its k-point to the true top, and the gap of 4.9 eV is HSE06's by our DFT code. These values leave out spin–orbit coupling, which hardly changes the ground state's gap.", "This Sb has no valence electron left to give once the defect's charge is −1, so at +1 the further holes are on the host's atoms. Only the nearest neighbours are listed, so longer bonds may be left out.", "The remaining notes are on the crystal's structure and ground state.", "The gap in r²SCAN is typically 20 to 30% too narrow, by our tests."], "caution": "Some of these results are doubtful; see the notes after them.", "structure": {"cell": {"a": 5.109, "c": 11.669}, "sites": [["Ba", "2b", 0, 0, 0.25], ["Ge", "2c", "1/3", "2/3", 0], ["Te", "2e", "2/3", "1/3", 0], ["O", "12l", 0.0039, 0.3885, 0.093]], "relaxed_in": "r²SCAN", "starting_structure": "a calculated one from the Open Quantum Materials Database"}, "values": {"host_band_gap_eV": 4.95, "stable_charges": [1, 0, -1], "further_charges_may_be_stable": true, "transition_levels": [{"charges": "+1/0", "above_valence_band_eV": 0.48, "below_conduction_band_eV": 4.47}, {"charges": "0/-1", "above_valence_band_eV": 1.19, "below_conduction_band_eV": 3.76}]}, "ground_state": {"method": "r²SCAN", "program": "our DFT code", "energy_above_hull_meV_per_atom": 0, "magnetic_order": "none"}, "notes_on_the_results": {"notes": ["As the Fermi level rises through the gap, the defect's charge goes from +1 to 0, then −1. (+1/0) lies 0.48 eV above the valence-band top and 4.47 eV below the conduction-band bottom. (0/−1) lies 1.19 eV above the valence-band top and 3.76 eV below the conduction-band bottom.", "Counting from the valence-band top, the study from r²SCAN's energies, in the same gap, has (0/−1) at 1.78 eV. That study's energy at a charge of 0 isn't plain r²SCAN's, whose self-interaction tends to spread a carrier. The trapped hole's energy is taken from its orbital, as calculated in the same structure without that carrier.", "At a charge of −1, it has 6 O at 1.98 Å, where Te had 6 O at 1.93 Å. At a charge of 0, with one unpaired electron and 90% of the atoms' spin on two O, it has 6 O at 1.95 to 2.01 Å, where Te had 6 O at 1.93 Å. At a charge of +1, it has 6 O at 1.91 to 2.07 Å, where Te had 6 O at 1.93 Å, and lies 0.4 Å off the site, and two O have formed a bond of 1.58 Å.", "With self-interaction taken out, the study in r²SCAN traps a hole 1.78 eV from the valence-band top, at a charge of 0. Methods can differ by half an eV or more on such a carrier, even on one structure.", "No starting structure put a second hole into the first one's distortion, so a state with two may lie lower than any here, which would deepen its level or add one.", "In the study in r²SCAN, the last hole at a charge of +1 is bound hardly more deeply, if at all, than one that traps itself in the perfect crystal, which gains 0.85 eV with its self-interaction avoided. So it may belong or pass to the host, and that charge may not be stable. HSE06 often makes so wide a gap too narrow, by a few tenths of an eV or, in the widest, by over 2 eV, so levels may lie further from one edge or both than is given, and one just inside the true gap may be missed."]}, "run_times": {"this_property": ["Our DFT code, r²SCAN single point (18 atoms, 50 k-points): 15 s on 4 vCPUs (AMD EPYC).", "Our DFT code, HSE06 single point with band energies (18 atoms, 32 k-points, bands at 1 k-point): 45 s on 16 vCPUs (AMD EPYC).", "Our DFT code, r²SCAN single point with band energies (18 atoms, 108 k-points, bands at 4 k-points): 20 s on 4 vCPUs (AMD EPYC).", "Our DFT code, r²SCAN DFPT Γ-point phonons, permittivity and Born charges with their ground state (18 atoms, 50 k-points, further k-points of its own for the field's response): 74 s on 16 vCPUs (Intel Xeon).", "pydefect, finite-size charge corrections, 20 runs: 2 to 3 s each on 4 vCPUs, summing to 47 s.", "Its runs, timed or not, include those on the perfect crystal, and the semilocal search for the defect's structures."]}}